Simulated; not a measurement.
{"formula": "Mo2Cr3B4", "space_group": "P2_1/c", "property": "relaxed structure and formation energy", "method": {"name": "r²SCAN", "program": "dft", "known_error": "On magnetic metals in our tests, it missed measured formation enthalpies by 0.08 eV per atom and volumes by 2% on average. Its competing phases and elements may have used any of our builds. Put on one zero, their energies agreed within 0.13 meV per atom in nine of ten, but about one magnetic run in fifty ended in another state."}, "notes": ["A learned potential took the relaxation's first steps, and DFT finished it. No distortion of lower symmetry was looked for, except any that an order of spins or orbitals brings, so the crystal may be unstable against one.", "The hull is built from a list of measured and predicted phases of these elements, in the same method. Most of those were relaxed by a learned potential and then loosely by DFT, which in a few left the potential's cell as it was.", "In our tests the cohesive energies of 22 transition metals missed by 0.4 eV per atom on average, and a compound carries its elements' errors in proportion.", "The states at the Fermi level are averaged over about 0.1 eV.", "A label such as Cr1 counts that element's sites, in the structure's order.", "The formation energy is relative to bcc Mo, antiferromagnetic bcc Cr and α-rhombohedral B.", "Our list of phases has no other structure of this formula, so none was compared.", "r²SCAN puts the magnetic metals Cr, Fe and Co too low in energy beside many of their compounds, so one that has been made can seem unstable, most of all where that element is among its competing phases. In our tests, the formation energies of CoSb, Co₂P, Zr₂Co, HfCo₂, FeGe, FeSi and Cr₃Si lay about 0.1 to 0.2 eV per atom above measured ones, but those of Pt's alloys with Cr or Fe (CrPt₃, FePt, FePt₃ and Fe₃Pt) lay about as far below."], "caution": "Some of these results are doubtful; see the notes after them.", "structure": {"cell": {"a": 5.646, "b": 5.679, "c": 5.584, "beta": 106.9}, "sites": [["Mo", "4e", 0.3036, 0.1715, 0.4148], ["Cr", "2a", 0, 0, 0], ["Cr", "4e", 0.2522, 0.6793, 0.2487], ["B", "4e", 0.0023, 0.1151, 0.616], ["B", "4e", 0.4244, 0.5342, 0.6184]], "relaxed_in": "r²SCAN", "before_relaxation": {"source": "a guess, made by putting other elements into another crystal's structure, and relaxing or resizing it with learned potentials", "space_group": "P2_1/c", "cell": {"a": 5.657, "b": 5.679, "c": 5.571, "beta": 107.14}, "sites": [["Mo", "4e", 0.3057, 0.173, 0.4197], ["Cr", "2a", 0, 0, 0], ["Cr", "4e", 0.2487, 0.6797, 0.2502], ["B", "4e", 0.0033, 0.1143, 0.6164], ["B", "4e", 0.4255, 0.5336, 0.6205]]}}, "values": {"formation_energy_eV_per_atom": -0.415, "energy_above_hull_meV_per_atom": 11, "cohesive_energy_eV_per_atom": 5.58, "band_gap_eV": 0.0, "states_at_fermi_level_per_eV_per_atom": 0.58, "unenhanced_sommerfeld_coefficient_mJ_per_K2_per_mol_of_atoms": 1.36, "density_g_per_cm3": 7.58, "volume_Å3_per_atom": 9.52, "magnetic_order": "antiferromagnetic", "kind_of_order_is_decided_in_this_method": false, "net_moment_μB_per_formula_unit": 0.0, "dimensions_of_bonding": 3, "is_polar": false, "nearest_neighbours_Å": {"B–B": 1.81, "Cr–B": 2.13, "Mo–B": 2.29}, "neighbours": {"Mo": "7 B (6 at 2.29 to 2.36 and 1 at 2.73 Å), 8 Cr at 2.64 to 3.02 Å and 3 Mo (1 at 2.90 and 2 at 2.93 Å)", "Cr1": "6 B (2 at 2.25, 2 at 2.28 and 2 at 2.30 Å), 4 Cr (2 at 2.47 and 2 at 2.49 Å) and 4 Mo (2 at 2.64 and 2 at 2.67 Å) [CrB₆ octahedron, angles 85 to 95°]", "Cr2": "6 B at 2.13 to 2.17 Å, 4 Cr (1 at 2.47, 1 at 2.49 and 2 at 2.91 Å) and 6 Mo at 2.79 to 3.02 Å", "B1": "1 B at 1.83 Å, 5 Cr at 2.15 to 2.28 Å and 3 Mo (1 at 2.32 and 2 at 2.34 Å)", "B2": "1 B at 1.81 Å, 4 Cr at 2.13 to 2.30 Å and 4 Mo (3 at 2.29 to 2.36 and 1 at 2.73 Å)"}, "lowest_mixture_of_other_formulas": [{"formula": "Mo2CrB2", "space_group": "P4/mbm", "share_of_atoms": 0.556, "formation_energy_eV_per_atom": -0.428, "structure_is_from": "the Materials Project"}, {"formula": "CrB", "space_group": "I4_1/amd", "share_of_atoms": 0.444, "formation_energy_eV_per_atom": -0.424, "structure_is_from": "the Materials Project"}], "energy_above_that_mixture_meV_per_atom": 11}, "notes_on_the_results": {"notes": ["The relaxed crystal is itself among the listed phases, one built by analogy with a form of Ta₂Cr₃B₄.", "The magnetic order is undecided, since the lowest states are too close to rank with confidence. DFT often gives a metal weak moments that the real one lacks, so this one's may not be real."]}, "run_times": {"relaxation_and_ground_state": ["The learned potential PET-OMat, first guess at the structure, which DFT may not use (18 atoms): 13 s on 4 vCPUs (AMD EPYC).", "r²SCAN single point, 2 runs (18 atoms, 48 k-points, spin-polarised): 20 to 24 s each on 4 vCPUs (AMD EPYC).", "r²SCAN single point, 33 runs: from 8 s (18 atoms, 280 k-points, light settings) to 94 s (36 atoms, 140 k-points, spin-polarised, light settings) on 16 vCPUs, summing to 25 min.", "r²SCAN relaxation, 10 runs (spin-polarised): from 35 s (18 atoms, 240 k-points, 5 steps) to 88 s (18 atoms, 504 k-points, 5 steps) on 16 vCPUs (AMD EPYC), summing to 9.1 min.", "r²SCAN single point with band energies (36 atoms, 270 k-points, bands at 203 k-points, spin-polarised): 2.2 min on 16 vCPUs (AMD EPYC).", "Together these used 9.8 vCPU-hours."]}}